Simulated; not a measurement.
{"formula": "CuMnVO4", "space_group": "Cmcm", "property": "altermagnetism and spin splitting", "method": {"name": "r²SCAN+U (U = 1.7 eV on Mn and 1 eV on V)", "program": "dft", "known_error": "Its classing of a given order agreed with a second analysis for all 137 antiferromagnets in our tests, so it is as sure as the calculated order and structure."}, "notes": ["The remaining notes are on the crystal's structure and ground state.", "r²SCAN binds monovalent Cu in oxides too weakly against divalent Cu and the metal, by about 0.1 eV for each Cu atom in our test against measurement. So it makes Cu₂O unstable against CuO and Cu, though the real one is stable.", "In our tests on oxides of divalent Mn or Ni, the gap in r²SCAN with a U was mostly too narrow, by up to 1.8 eV.", "r²SCAN+U can choose the wrong magnetic order, or give one to a crystal that really has none."], "structure": {"cell": {"a": 5.823, "b": 8.725, "c": 6.372}, "sites": [["Cu", "4c", 0, 0.3203, 0.25], ["Mn", "4a", 0, 0, 0], ["V", "4c", 0, 0.6394, 0.25], ["O", "8f", 0, 0.247, 0.5316], ["O", "8g", 0.2447, 0.5204, 0.25]], "relaxed_in": "r²SCAN+U (U = 1.7 eV on Mn and 1 eV on V)", "starting_structure": "a measured one from the Crystallography Open Database"}, "values": {"is_altermagnet": false, "largest_spin_moment_within_a_sphere_μB": 4.21, "best_other_order_less_best_altermagnet_meV_per_magnetic_atom": -2.4}, "ground_state": {"method": "r²SCAN+U", "program": "dft", "energy_above_hull_meV_per_atom": 25, "magnetic_order": "antiferromagnetic"}, "notes_on_the_results": {"notes": ["In the calculated order, spins are opposed in all of the Mn–Mn pairs at 3.19 Å. The real crystal's pattern can be another.", "It isn't an altermagnet, since a translation takes one spin's atoms to the other's, which makes the two spins' bands the same at every k-point. Of the orders that were searched, the best altermagnet lies 2.4 meV per Mn higher. That compares the best order of each sort on the structure and k-points of the search's rougher runs, and so leaves out what each gains by relaxing."]}}